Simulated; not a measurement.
{"title": "H₂O breaking the Si–O back bond of (*O)₂Si(OH)₂, with a second H₂O as the proton's relay, on amorphous Si₂N₂O with 1.7 NH₂, 3.4 OH and 3.4 NH per nm² (after 1 H₂O), at site 2", "sort": "cleavage of a back bond", "process": "chemical etching, by neutral molecules or atoms in a vacuum, with no ions, light or solvent", "equation": "(*O)₂Si(OH)₂ + H₂O(g) + H₂O(g) → (*O)Si(OH)₃ + *OH + H₂O(g)", "notation": "A star marks an atom that is bound to the rest of the solid, a dot a dangling bond, and (g) one molecule or atom in the gas.", "surface": "amorphous Si₂N₂O with 1.7 NH₂, 3.4 OH and 3.4 NH per nm². On the reacting Si atom, OH took the place of NH₂. The surface had already been through (*N)(*O)₂Si(OH) + H₂O(g) → (*O)₂Si(OH)₂ + *NH. Each earlier step gave the lowest such product that a search found, whatever its barrier. The values are those of this slab's site 2 alone, and a glass's other sites can differ widely, even with the same formula.", "molecules": ["H₂O, water"], "series": [{"series": "A molecule breaks one of a surface atom's bonds (the etchant: H₂O; the surface: amorphous Si₂N₂O with 1.7 NH₂, 3.4 OH and 3.4 NH per nm²; the site: 2; the bond: to *O (a back bond); the atom's end groups: (OH)₂; the atom's bonds to the solid: 2; the earlier steps: 1 × H₂O)", "what_changes": "the proton's relay", "here": "H₂O"}, {"series": "A molecule breaks one of a surface atom's bonds (the etchant: H₂O; the proton's relay: H₂O; the atom's end groups: (OH)₂; the atom's bonds to the solid: 2; the earlier steps: 1 × H₂O; the kind of bond: one to the solid)", "what_changes": "the surface and its site, and where an atom has unlike bonds the one that breaks", "here": "amorphous Si₂N₂O with 1.7 NH₂, 3.4 OH and 3.4 NH per nm²; site 2; (*O)₂Si(OH)₂; bond to *O (a back bond)"}, {"series": "A molecule breaks one of a surface atom's bonds (the etchant: H₂O; the proton's relay: H₂O; the surface: amorphous Si₂N₂O with 1.7 NH₂, 3.4 OH and 3.4 NH per nm²; the site: 2; the atom's end groups at first: (OH); the kind of bond: one to the solid; the earlier steps' gas: H₂O)", "what_changes": "the number of earlier steps on that atom, and where an atom has unlike bonds the one that breaks", "here": "1, (*O)₂Si(OH)₂, bond to *O (a back bond)"}], "method": {"slab": "The slab was cut from a glass that learned NEP potentials quenched from the melt, and that r²SCAN+rVV10 relaxed to zero stress. Its lower part is held, and the cut bonds there are capped with H. The learned PET-MAD-S 1.6 annealed both the glass and the slab's top, and r²SCAN+rVV10 then chose among several forms. For this record DFT relaxed all but the 43 held atoms of the slab's 117 (Si₃₅N₃₇H₂₅O₂₀), in a periodic cell of 10.92 by 10.79 Å at 90° (1.18 nm²) that is 27.5 Å high. The cell's sides and the held atoms' places were set beforehand, with our DFT code, another plane-wave PAW code.", "dft": "Plane-wave PAW DFT in VASP 6.6.1, with a cutoff of 500 eV, the Γ point alone, Gaussian smearing of 0.01 eV and a dipole correction. Each gas is one molecule in a box, at the same cutoff. The PAW datasets are VASP's H_GW, N_GW_new, O_GW_new and Si, whose projectors are applied in real space on slabs. Structures were converged on r²SCAN+rVV10's own forces, to 0.03 eV/Å unless a doubt says otherwise, by our optimiser, in which a learned potential only chooses the next point. Each energy is then a single point from a fresh start, with its total moment held at a whole number. Where a closed shell on a slab had orbitals that polarise easily, or a narrow gap, a start with opposed moments was tried too, and a triplet if that won, if the gap was narrow or, in r²SCAN+rVV10, if one atom had filled and empty levels close together. A molecule with a small gap was tried at other total moments. Other methods began from r²SCAN+rVV10's moments, and on a slab kept an open shell's total. The lowest state is given, and that search can miss a lower one. The values in HSE06-D3(BJ), rev-vdW-DF2 and RPBE are such single points on r²SCAN+rVV10's structures, and not those methods' own minima or saddles. RPBE has no dispersion term, so can put a state that dispersion binds, as it does a large adsorbed molecule, far too high. Short launches in RPBE start each run, seed its spins, and print the charges of r²SCAN+rVV10's orbitals, which they then hold still. Their energies and forces, of which VASP can warn, aren't used. HSE06's exact exchange is on VASP's coarser grid (PRECFOCK = Fast), which by an estimate puts about 1% of such cases off by 0.02 to 0.05 eV, or over 10% of a small value.", "search": "Paths were searched with the potential PET-MAD (PET-MAD-S 1.6, learned from r²SCAN without spin), with D3(BJ) added. From 2 choices of reacting atoms it relaxed 252 poses with the bonds half made, tried to climb from 51 of them to saddles, and drove the bonds from 16 other starts, and found 23 paths, repeats included. 5 of the lowest paths were then tried in DFT. The record gives one that runs downhill from the gas if there is one, and otherwise the lowest, preferring those without side reactions. Each saddle has a negative curvature in DFT, and was followed down on both sides. A lower path, or another reaction altogether, may exist. Any barrier between the gas and the path's start wasn't searched for in DFT. Beside those counts, a second search from 40 new starts, with another learned potential, offered DFT one further path. The lowest product was also sought by a second search, from new starts. Adsorbed forms were then sought again, by 236 relaxations on PET-MAD, this time also keeping those in which a proton passes to a base. DFT relaxed 1 of the new forms, which gave the adsorbed complex.", "zero_point_terms": "They are harmonic, from the vibrations of 14 atoms at and around the reacting bonds, with all the others held. DFT's are from central differences of 0.03 Å, which soften the turning of an X–H, so that a free H₂'s or HF's reads up to about 200i cm⁻¹. "}, "known_errors": ["Where 17 saddles from the same search were set against experiments, mostly for small molecules on silicon and metals, r²SCAN+rVV10's energy from the gas was off by 0.38 eV on average (70% of their mean size), and too low in 16. Against seven measured activation energies of eliminations from silanes, halodisilanes and germanes in the gas, r²SCAN+rVV10 with zero-point terms was off by 0.18 eV on average (8%), and missed our mark on the changes between like reactions (0.28 eV off, or about 100% of their mean size). On those molecules ωB97M-V (7%) and CCSD(T) (5%) met our marks. The highest step of one atom's removal didn't predict the measured activation energies of eight whole etches of Si and SiO₂, and missed our mark. Three of those, all by halogens or their atoms, had a stage for which no path to a stable product was found, and the other five were off by 0.8 eV on average (about 80%). These checks, and any counts of repeated searches, are from calculations in our DFT code, another code. The quickest 26 of 28 steps that were searched afresh in both codes had the same sort of outcome, though in one a search found only a part of the path. Their r²SCAN+rVV10 barriers and other energies differed by a mean 0.018 eV (under 2%), and by at most 0.05 eV but for two reaction energies (0.13 and 0.28 eV), whose searches probably found different products. The other 2 weren't compared.", "In a random 44 steps with a whole barrier, a harder search from another seed moved that by a mean 0.04 eV (3%), and lowered no highest saddle by over 0.05 eV, but in two it found only a barrier 0.3 or 0.5 eV (5 or 48%) higher. Of eight with a partial or stray path, it lowered one by 1.05 eV (75% of those barriers' mean). Of 11 with no barrier, it gave a saddle in one. ", "Energies are electronic ones, extrapolated to no smearing, with no zero-point, thermal or entropy terms and no spin–orbit coupling. They hold for this slab and coverage, and the slab's size wasn't varied for this case.", "A lower adsorbed form may still lie nearby. ", "A surface that earlier steps prepared may not be in its lowest form. "], "doubts": ["This is one patch of 1.2 nm² of one glass, whose sites differ from each other and from other patches'. Its top has tetrahedra that share an edge, which may be unusually reactive.", "Some of these results are doubtful; see the notes after them."], "reacting_bonds": {"mechanism_searched": "The reacting Si atom gains OH, and the O atom from which it parts gains H. The proton goes by way of a second H₂O, which takes it and gives up one of its own.", "site_and_mechanism": "by a relay", "bonds_to_form": ["Si84–O118", "O121–H119", "O78–H122"], "bonds_to_break": ["O118–H119", "O121–H122", "Si84–O78"]}, "outcome": "One saddle was found on the path.", "values": [{"quantity": "barrier", "definition": "The energy of the saddle less that of the adsorbed complex. The path itself starts 0.74 eV above the latter, and no barrier between those two was calculated.", "eV": {"r²SCAN+rVV10": 1.38, "HSE06-D3(BJ)": 1.42, "rev-vdW-DF2": 1.36, "RPBE": 1.74}, "agreement": "The slab's 3 methods with dispersion span 0.06 eV, or 4% of r²SCAN+rVV10's value.", "zero_point_term_to_add_eV": {"r²SCAN+rVV10": -0.02}}, {"quantity": "saddle's energy from the gas", "definition": "The energy of the saddle less that of the reactants apart. It's negative where the saddle lies below the gas's level.", "eV": {"r²SCAN+rVV10": -0.11, "HSE06-D3(BJ)": 0.08, "rev-vdW-DF2": -0.03, "RPBE": 0.72}, "agreement": "The slab's 3 methods with dispersion disagree on the sign, and span 0.19 eV, or 173% of r²SCAN+rVV10's value. RPBE, without dispersion, has the opposite sign to r²SCAN+rVV10.", "zero_point_term_to_add_eV": {"r²SCAN+rVV10": 0.19}}, {"quantity": "reverse barrier", "definition": "The energy of the saddle less that of the path's end.", "eV": {"r²SCAN+rVV10": 1.21, "HSE06-D3(BJ)": 1.22, "rev-vdW-DF2": 1.15, "RPBE": 1.39}, "agreement": "The slab's 3 methods with dispersion span 0.07 eV, or 6% of r²SCAN+rVV10's value.", "zero_point_term_to_add_eV": {"r²SCAN+rVV10": 0.0}}, {"quantity": "adsorption energy", "definition": "The energy of the adsorbed complex less that of the reactants apart. It's negative where the gas binds, before it reacts. Only places near the reacting sites were searched.", "eV": {"r²SCAN+rVV10": -1.49, "HSE06-D3(BJ)": -1.34, "rev-vdW-DF2": -1.39, "RPBE": -1.02}, "agreement": "The slab's 3 methods with dispersion agree on the sign, and span 0.15 eV, or 10% of r²SCAN+rVV10's value. RPBE, without dispersion, has the same sign as r²SCAN+rVV10.", "zero_point_term_to_add_eV": {"r²SCAN+rVV10": 0.21}}, {"quantity": "reaction energy", "definition": "The energy of the products apart less that of the reactants apart. It's negative where the step releases energy. The surface after was relaxed from this path's end, and may not be in its lowest form.", "eV": {"r²SCAN+rVV10": -0.85, "HSE06-D3(BJ)": -0.74, "rev-vdW-DF2": -0.75, "RPBE": -0.59}, "agreement": "The slab's 3 methods with dispersion agree on the sign, and span 0.11 eV, or 13% of r²SCAN+rVV10's value. RPBE, without dispersion, has the same sign as r²SCAN+rVV10.", "zero_point_term_to_add_eV": {"r²SCAN+rVV10": 0.08}}, {"quantity": "reaction energy to the lowest product found", "definition": "The same equation's energy, to the lowest product of a separate search over sites and conformers, which a learned potential proposed and DFT relaxed. No path to that product was calculated. This case's series take this value. Its route or site: by a relay. In it O78 is bonded to H122 and Si76; Si84 is bonded to O115, O118, O74 and O113; O118 is bonded to H120 and Si84; H122 is bonded to O78.", "eV": {"r²SCAN+rVV10": -1.02, "HSE06-D3(BJ)": -0.92, "rev-vdW-DF2": -1.01, "RPBE": -1.08}, "agreement": "The slab's 3 methods with dispersion agree on the sign, and span 0.10 eV, or 10% of r²SCAN+rVV10's value. RPBE, without dispersion, has the same sign as r²SCAN+rVV10."}, {"quantity": "reaction energy before anything leaves", "definition": "The energy of the path's end less that of the reactants apart.", "eV": {"r²SCAN+rVV10": -1.32, "HSE06-D3(BJ)": -1.15, "rev-vdW-DF2": -1.18, "RPBE": -0.67}, "agreement": "The slab's 3 methods with dispersion agree on the sign, and span 0.17 eV, or 13% of r²SCAN+rVV10's value. RPBE, without dispersion, has the same sign as r²SCAN+rVV10.", "zero_point_term_to_add_eV": {"r²SCAN+rVV10": 0.19}}, {"quantity": "desorption energy of what leaves", "definition": "The energy of the products apart less that of the path's end. It includes the surface's relaxation afterwards, and no barrier to it was searched for. In r²SCAN+rVV10 its surface after the step lies 0.17 eV above the lowest product found, so a better way to the gas may need up to that much less.", "eV": {"r²SCAN+rVV10": 0.47, "HSE06-D3(BJ)": 0.4, "rev-vdW-DF2": 0.43, "RPBE": 0.07}, "agreement": "The slab's 3 methods with dispersion agree on the sign, and span 0.07 eV, or 15% of r²SCAN+rVV10's value. RPBE, without dispersion, has the same sign as r²SCAN+rVV10.", "zero_point_term_to_add_eV": {"r²SCAN+rVV10": -0.11}}], "rate_constants": {"about": "log₁₀ of rates in s⁻¹ over one saddle at one site, by harmonic transition-state theory. Each takes its method's energies, and r²SCAN+rVV10's quantum vibrations of the atoms that the zero-point terms cover, with those under 50 cm⁻¹ raised to that. The spread is that of the methods with dispersion. It isn't the whole error, since tunnelling, other paths, anharmonic motion and the other atoms' entropy are left out. None is given where a barrier is too low for the theory, or from a molecule that the method binds by under 3kT. They haven't been checked against measurements, and aren't rates of growth or etching.", "tables": [{"of": "From the adsorbed complex over the saddle. The molecule can desorb instead, so this doesn't rank gases by how readily they react.", "rates": [{"celsius": 25, "log10_per_second": {"r²SCAN+rVV10": -10.7, "HSE06-D3(BJ)": -11.2, "rev-vdW-DF2": -10.3, "RPBE": -16.7}, "spread_in_decades": 0.9}, {"celsius": 250, "log10_per_second": {"r²SCAN+rVV10": -0.7, "HSE06-D3(BJ)": -1.0, "rev-vdW-DF2": -0.5, "RPBE": -4.2}, "spread_in_decades": 0.5}, {"celsius": 600, "log10_per_second": {"r²SCAN+rVV10": 4.6, "HSE06-D3(BJ)": 4.4, "rev-vdW-DF2": 4.7, "RPBE": 2.5}, "spread_in_decades": 0.3}]}, {"of": "Backwards from the path's end over the saddle. The molecule can desorb instead, so this doesn't rank gases by how readily they react.", "rates": [{"celsius": 25, "log10_per_second": {"r²SCAN+rVV10": -8.0, "HSE06-D3(BJ)": -8.2, "rev-vdW-DF2": -6.9, "RPBE": null}, "spread_in_decades": 1.3}, {"celsius": 250, "log10_per_second": {"r²SCAN+rVV10": 0.8, "HSE06-D3(BJ)": 0.8, "rev-vdW-DF2": 1.5, "RPBE": null}, "spread_in_decades": 0.7}, {"celsius": 600, "log10_per_second": {"r²SCAN+rVV10": 5.6, "HSE06-D3(BJ)": 5.5, "rev-vdW-DF2": 5.9, "RPBE": null}, "spread_in_decades": 0.4}]}]}, "notes": ["The search met a form of the surface 0.03 eV below the one that it began from, and energies count from the lower. A state that doesn't share that form may be too high by about as much."], "states": {"about": "All of these are r²SCAN+rVV10's, unless a key names another method. An atom's number is its place in the cell, and a bonded neighbour is any atom within about 1.3 times the sum of the covalent radii, which at a saddle can be a mere contact. Energies count from the surface before the step, with any arriving gas far away. An imaginary wavenumber is from DFT's curvature along a direction that the optimiser's model gave, so its size is roughly a lower limit. Stiff vibrations are the harmonic ones above 1300 cm⁻¹, of the atoms around the reacting bonds alone. A slab's gap and edges are those of the whole thin slab at its k-points, surface states and underside included, so they aren't the material's own. Where a molecule has no bound empty level, its LUMO is a state of its box. The dipole is the whole cell's, and is positive where its positive end is on top. Bader's charges are from VASP's smooth valence density, in basins that critic2 found, and in tests lay up to 0.23 e from those of our DFT code (about 6% of Si's, and 10% of H's). ", "in_order": [{"state": "the surface before the step", "is": "a minimum", "lengths_Å": {"Si84–O78": 1.65}, "stiff_vibrations_per_cm": [3341, 3734], "bonded_neighbours_Å": {"O78": "Si76 1.64, Si84 1.65", "Si84": "O113 1.61, O74 1.62, O115 1.64, O78 1.65"}, "bader_charges_e": {"O78": -1.63, "Si84": 3.23}, "gap_eV": {"r²SCAN+rVV10": 4.41, "HSE06-D3(BJ)": 5.21}, "band_edges_from_the_vacuum_eV": {"r²SCAN+rVV10": {"highest_filled": -5.9, "lowest_empty": -1.49}, "HSE06-D3(BJ)": {"highest_filled": -6.57, "lowest_empty": -1.35}}, "dipole_e_Å": -0.33, "angles_deg": {"Si84–O78–Si76": 130}}, {"state": "the first arriving gas", "is": "a molecule of H₂O", "lengths_Å": {"O118–H119": 0.96}, "stiff_vibrations_per_cm": [1629, 3778, 3882], "bonded_neighbours_Å": {"O118": "H119 0.96, H120 0.96", "H119": "O118 0.96"}, "bader_charges_e": {"O118": -1.25, "H119": 0.62}, "homo_lumo_gap_eV": {"r²SCAN+rVV10": 7.19, "HSE06-D3(BJ)": 7.95}}, {"state": "the second arriving gas", "is": "a molecule of H₂O", "lengths_Å": {"O121–H122": 0.96}, "stiff_vibrations_per_cm": [1629, 3778, 3882], "bonded_neighbours_Å": {"O121": "H122 0.96, H123 0.96", "H122": "O121 0.96"}, "bader_charges_e": {"O121": -1.25, "H122": 0.62}, "homo_lumo_gap_eV": {"r²SCAN+rVV10": 7.19, "HSE06-D3(BJ)": 7.95}}, {"state": "the adsorbed complex", "is": "a minimum off the path, the lowest that was found with the gas whole, which may lie at another site", "energy_eV": -1.49, "lengths_Å": {"O121–H119": 4.11, "O118–H119": 0.98, "O121–H122": 0.98, "O121–H117": 1.6, "H119–O115": 1.81}, "stiff_vibrations_per_cm": [1618, 1657, 2927, 3436, 3465, 3486, 3635, 3825], "bonded_neighbours_Å": {"O115": "H117 1.01, Si84 1.63", "H117": "O115 1.01", "O118": "H120 0.96, H119 0.98", "H119": "O118 0.98", "O121": "H123 0.97, H122 0.98", "H122": "O121 0.98"}, "bader_charges_e": {"O115": -1.51, "H117": 0.69, "O118": -1.31, "H119": 0.68, "O121": -1.31, "H122": 0.64, "sum over the atoms from the gas": 0.02}, "gap_eV": {"r²SCAN+rVV10": 4.47, "HSE06-D3(BJ)": 5.27}, "dipole_e_Å": -0.2}, {"state": "the path's start", "is": "a minimum", "energy_eV": -0.75, "lengths_Å": {"Si84–O118": 3.33, "O121–H119": 1.94, "O78–H122": 2.61, "O118–H119": 0.97, "O121–H122": 0.97, "Si84–O78": 1.64}}, {"state": "the saddle", "is": "a saddle", "energy_eV": -0.11, "lengths_Å": {"Si84–O118": 1.97, "O121–H119": 1.52, "O78–H122": 2.15, "O118–H119": 1.03, "O121–H122": 0.97, "Si84–O78": 1.74}, "angles_deg": {"H119–O118–Si84": 121, "O78–Si84–O118": 80, "O118–H119–O121": 170, "H122–O121–H119": 92, "O121–H122–O78": 127, "Si84–O78–H122": 127}, "stiff_vibrations_per_cm": [1638, 1668, 2591, 3366, 3685, 3696, 3703, 3782], "bonded_neighbours_Å": {"O78": "Si76 1.65, Si84 1.74", "Si84": "O113 1.63, O74 1.64, O115 1.72, O78 1.74, O118 1.97", "O118": "H120 0.96, H119 1.03, Si84 1.97", "H119": "O118 1.03", "O121": "H122 0.97, H123 0.99", "H122": "O121 0.97"}, "bader_charges_e": {"O78": -1.61, "Si84": 3.24, "O118": -1.4, "H119": 0.69, "O121": -1.32, "H122": 0.65}, "gap_eV": {"r²SCAN+rVV10": 4.41, "HSE06-D3(BJ)": 5.2}, "dipole_e_Å": -0.14}, {"state": "the path's end", "is": "a minimum", "energy_eV": -1.32, "lengths_Å": {"Si84–O118": 1.65, "O121–H119": 0.97, "O78–H122": 1.0, "O118–H119": 1.93, "O121–H122": 1.65, "Si84–O78": 3.0}, "stiff_vibrations_per_cm": [1657, 3076, 3095, 3561, 3593, 3642, 3812], "bonded_neighbours_Å": {"O78": "H122 1.00, Si76 1.61", "Si84": "O113 1.61, O74 1.61, O115 1.63, O118 1.65", "O118": "H120 0.96, Si84 1.65", "H119": "O121 0.97", "O121": "H119 0.97, H123 0.98", "H122": "O78 1.00"}, "bader_charges_e": {"O78": -1.5, "Si84": 3.24, "O118": -1.44, "H119": 0.67, "O121": -1.33, "H122": 0.67}, "gap_eV": {"r²SCAN+rVV10": 4.51, "HSE06-D3(BJ)": 5.3}, "dipole_e_Å": -0.27}, {"state": "the surface after the step", "is": "a minimum", "lengths_Å": {"Si84–O118": 1.65, "O78–H122": 0.97, "Si84–O78": 3.28}, "stiff_vibrations_per_cm": [2948, 3563, 3642, 3860], "bonded_neighbours_Å": {"O78": "H122 0.97, Si76 1.61", "Si84": "O74 1.60, O113 1.61, O115 1.62, O118 1.65", "O118": "H120 0.96, Si84 1.65", "H122": "O78 0.97"}, "bader_charges_e": {"O78": -1.47, "Si84": 3.23, "O118": -1.48, "H122": 0.67}, "gap_eV": {"r²SCAN+rVV10": 4.51, "HSE06-D3(BJ)": 5.29}, "band_edges_from_the_vacuum_eV": {"r²SCAN+rVV10": {"highest_filled": -5.73, "lowest_empty": -1.23}, "HSE06-D3(BJ)": {"highest_filled": -6.41, "lowest_empty": -1.11}}, "dipole_e_Å": -0.19}, {"state": "the leaving gas", "is": "a molecule of H₂O", "lengths_Å": {"O121–H119": 0.96}, "stiff_vibrations_per_cm": [1636, 3787, 3891], "bonded_neighbours_Å": {"H119": "O121 0.96", "O121": "H119 0.96, H123 0.96"}, "bader_charges_e": {"H119": 0.62, "O121": -1.25}, "homo_lumo_gap_eV": {"r²SCAN+rVV10": 7.19, "HSE06-D3(BJ)": 7.96}}]}, "structures": {"about": "Positions in Å of the reacting groups and the atoms that hold them, with the vacuum along +z. The minima and saddles are r²SCAN+rVV10's. The slab is periodic in its plane, so two bonded atoms may be printed a cell apart.", "the path's start": "O74 6.46 1.13 14.62; Si76 7.87 5.22 15.10; O78 7.04 3.81 15.22; Si84 7.54 2.27 14.96; O113 8.59 2.38 13.76; O115 8.13 1.72 16.42; O118 5.59 2.84 17.59; H119 5.73 3.77 17.34; H120 6.47 2.49 17.73; O121 5.33 5.60 16.83; H122 5.26 5.60 15.87; H123 4.44 5.33 17.12", "the saddle": "O74 6.47 1.18 14.66; Si76 7.85 5.17 15.08; O78 6.88 3.88 15.40; Si84 7.39 2.22 15.53; O113 8.71 2.66 14.69; O115 8.14 1.10 16.61; O118 6.14 2.33 17.06; H119 5.78 3.24 17.38; H120 6.47 1.78 17.78; O121 5.23 4.64 17.59; H122 5.57 4.94 16.74; H123 4.26 4.56 17.44", "the path's end": "O74 6.59 0.98 14.72; Si76 7.75 5.31 15.12; O78 6.66 4.15 15.38; Si84 7.51 1.35 15.99; O113 8.65 2.44 15.67; O115 8.21 0.03 16.63; O118 6.54 1.95 17.19; H119 5.67 3.56 17.80; H120 6.48 1.32 17.91; O121 5.42 4.49 17.68; H122 6.10 4.35 16.19; H123 4.46 4.48 17.52"}, "notes_on_the_results": {"doubts": ["The path's start lies 0.74 eV above the adsorbed complex. No path up to it was converged, so a higher saddle may lie there."]}, "run_times": ["relaxations with the learned potential PET-MAD and D3(BJ), 2 runs (114 to 117 atoms): 132 to 534 s each on 8 vCPUs (AMD EPYC).", "r²SCAN+rVV10 relaxation in VASP, with the learned potential PET-MAD choosing the steps, 22 runs (114 to 123 atoms): 199 to 1,207 s each on 32 vCPUs (AMD EPYC, Intel Xeon).", "r²SCAN+rVV10 single point in VASP, after a rough start in RPBE, 24 runs (114 to 123 atoms): 152 to 424 s each on 32 vCPUs (AMD EPYC, Intel Xeon).", "search for the lowest product with the learned potential PET-MAD and D3(BJ), 3 runs (117 to 123 atoms): 924 to 1,174 s each on 16 vCPUs (AMD EPYC).", "r²SCAN+rVV10 relaxation of a molecule in VASP, with the learned potential PET-MAD choosing the steps, 2 runs (3 atoms): 79 to 82 s each on 8 vCPUs (AMD EPYC).", "r²SCAN+rVV10 single point of a molecule in VASP, after a rough start in RPBE, 2 runs (3 atoms): 86 to 91 s each on 8 vCPUs (AMD EPYC).", "search for the step's paths with the learned potential PET-MAD and D3(BJ) (123 atoms): 12,369 s on 16 vCPUs (AMD EPYC).", "starts for a second search with the learned potential PET-MAD and D3(BJ) (123 atoms): 475 s on 8 vCPUs (AMD EPYC).", "searches for saddles and their ends with a learned potential, and not DFT (123 atoms): 142 s on one shared H100.", "single points on a second search's paths with the learned potential PET-MAD and D3(BJ) (123 atoms): 120 s on 4 vCPUs (AMD EPYC).", "r²SCAN+rVV10 search for saddles and their ends in VASP, with the learned potential PET-MAD choosing the steps (123 atoms): 4,200 s on 32 vCPUs (Intel Xeon).", "first guesses at the step's saddles with the learned potential PET-MAD and D3(BJ) (120 atoms): 437 s on 16 vCPUs (AMD EPYC).", "relaxations with a learned potential, and not DFT (120 atoms): 69 s on one shared H100.", "checks of the proposed structures with the learned potential PET-MAD and D3(BJ) (120 atoms): 43 s on 8 vCPUs (Intel Xeon).", "rev-vdW-DF2 single point in VASP, after a rough start in RPBE, 7 runs (117 to 123 atoms): 123 to 250 s each on 16 vCPUs (AMD EPYC).", "RPBE single point in VASP, after a rough start in RPBE, 7 runs (117 to 123 atoms): 107 to 236 s each on 16 vCPUs (AMD EPYC, Intel Xeon).", "HSE06-D3(BJ) single point in VASP, after a rough start in RPBE, 7 runs (117 to 123 atoms): 287 to 480 s each on 32 vCPUs (AMD EPYC).", "rev-vdW-DF2 single point of a molecule in VASP, after a rough start in RPBE, 2 runs (3 atoms): 38 to 39 s each on 8 vCPUs (AMD EPYC, Intel Xeon).", "RPBE single point of a molecule in VASP, after a rough start in RPBE, 2 runs (3 atoms): 19 to 23 s each on 8 vCPUs (AMD EPYC, Intel Xeon).", "HSE06-D3(BJ) single point of a molecule in VASP, after a rough start in RPBE, 2 runs (3 atoms): 25 to 28 s each on 8 vCPUs (AMD EPYC, Intel Xeon).", "r²SCAN+rVV10 force constants by finite differences in VASP, 6 runs (117 to 123 atoms): 3,671 to 6,449 s each on 32 vCPUs (AMD EPYC, Intel Xeon).", "r²SCAN+rVV10 force constants by finite differences in VASP, 2 runs (3 atoms): 408 to 425 s each on 8 vCPUs (AMD EPYC, Intel Xeon).", "search for adsorbed complexes with the learned potential PET-MAD and D3(BJ), 2 runs (123 atoms): 873 to 886 s each on 16 vCPUs (AMD EPYC)."]}